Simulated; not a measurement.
{"formula": "NaTb(SO4)2·H2O", "space_group": "P3_121", "property": "lattice thermal conductivity", "of": {"temperature_K": 300}, "method": {"name": "harmonic phonons by finite displacements in r²SCAN", "program": "Our DFT code for the forces and phonopy 4.13 for the interpolation, with our own scripts for the force constants and sums", "known_error": "In our tests of r²SCAN, 11 of 136 crystals with a measured structure had an imaginary mode, and in 7 crystals whose lowest mode was at 20i to 73i cm⁻¹, VASP's lay within 9 cm⁻¹ of it."}, "notes": ["Our tests of these vibrations against measurement had no crystal with a partly filled 4f shell in the core.", "The remaining notes are on the crystal's structure and ground state.", "Tb is calculated as trivalent, with its 4f electrons held in the core, so their moment and levels are left out. Its PAW file is pslibrary's, regenerated with an added f projector that was set by agreement with VASP.", "Tb's filled 4f level can really lie above the anions' bands, and narrow the gap greatly.", "The gap in r²SCAN is usually too narrow, unless a real 4f level lies inside it."], "caution": "Some of these results are doubtful; see the notes after them.", "structure": {"cell": {"a": 6.848, "c": 12.687}, "sites": [["Na", "3a", 0.4733, 0, "1/3"], ["Tb", "3b", 0.4369, 0, "5/6"], ["H", "6c", 0.0425, 0.9506, 0.5432], ["S", "6c", 0.014, 0.4567, 0.4074], ["O", "3b", 0.0878, 0, "5/6"], ["O", "6c", 0.126, 0.3846, 0.9947], ["O", "6c", 0.1274, 0.6209, 0.8503], ["O", "6c", 0.1332, 0.6485, 0.3339], ["O", "6c", 0.1725, 0.414, 0.4682]], "relaxed_in": "r²SCAN", "starting_structure": "a calculated one from the Materials Project"}, "values": {"conductivity_W_per_m_K": null}, "ground_state": {"method": "r²SCAN", "program": "our DFT code", "energy_above_hull_meV_per_atom": 0, "magnetic_order_without_4f_moments": "none"}, "notes_on_the_results": {"notes": ["No conductivity was calculated, since the Boltzmann equation needs every phonon to be real.", "There are imaginary modes at 4 of the 4 wavevectors that were calculated. The lowest calculated mode is 145i cm⁻¹ at M. It has 49% of its kinetic energy on O and 48% on H. H moves furthest. So the crystal would distort at 0 K, unless zero-point motion prevents it. Heat can make such a structure stable, which harmonic phonons can't show."]}, "run_times": {"this_property": ["Our DFT code, r²SCAN single point (45 atoms, 24 k-points): 58 s on 4 vCPUs (Intel Xeon).", "Our DFT code, r²SCAN single point, 209 runs: from 9 s (45 atoms, 24 k-points) to 54 s (90 atoms, 12 k-points) on 16 vCPUs, summing to 77 min.", "Our DFT code, r²SCAN DFPT permittivity and Born charges with their ground state (45 atoms, 36 k-points): 74 s on one H100 GPU.", "phonopy, phonon spectrum and thermal properties from given force constants (45 atoms): 16 s on 4 vCPUs (AMD EPYC).", "phonopy, phonon density of states from given force constants (45 atoms): 7 s on 4 vCPUs (AMD EPYC).", "Together these used 21 vCPU-hours and 74 s of an H100."]}}